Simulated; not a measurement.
{"formula": "Ca2Ge", "space_group": "Pnma", "property": "self-trapping of a carrier as a small polaron", "of": {"carrier": "electron"}, "method": {"name": "r²SCAN supercell at one k-point, searched from several distortions in PBEsol, with the carrier's self-interaction avoided by taking its energy from an orbital of the distorted, neutral cell and its forces from a run with a twentieth of it", "program": "VASP 6.6.1, with our DFT code for the permittivities", "known_error": "In 34 cases in oxides and halides, of which only three were free holes, it agreed with measurement on whether a carrier traps itself."}, "notes": ["A starting distortion around a single atom was calculated for Ca, and for no other element."], "caution": "Some of these results are doubtful; see the notes after them.", "structure": {"cell": {"a": 7.654, "b": 4.832, "c": 9.015}, "sites": [["Ca", "4c", 0.0188, 0.25, 0.1768], ["Ca", "4c", 0.1531, 0.25, 0.5757], ["Ge", "4c", 0.2536, 0.25, 0.8966]], "relaxed_in": "r²SCAN", "starting_structure": "a calculated one from the Materials Project"}, "values": {"trapping_energy_eV": 0.0}, "ground_state": {"method": "r²SCAN", "program": "our DFT code", "energy_above_hull_meV_per_atom": 0, "magnetic_order": "none"}, "notes_on_the_results": {"notes": ["The supercell has 48 atoms, and its images lie 11.8 Å apart. In that cell, at one mean-value k-point, away from Γ, VASP relaxed three starting distortions with PBEsol, in which none bound the electron, and then the likeliest of them with r²SCAN. In r²SCAN, at that k-point, the undistorted cell's lowest empty orbital is 90% on Ca and 10% on Ge, counting only what lies within spheres about the atoms, which would miss much of it if it is s-like.", "No self-trapped electron was found. From the likeliest starting structure it spread too far to count as localised in both functionals, even when the forces that it exerts on the atoms were artificially increased. So the trapping energy is given as 0. A large polaron, wider than the cell, isn't ruled out.", "Another form of this crystal is 1 meV per atom lower, so this one may be unstable to a distortion that this supercell can't hold.", "The remaining notes are on the crystal's structure and ground state.", "At its size, the gap in r²SCAN is typically 20 to 40% too narrow, by our tests, and can be under half the real one."]}, "run_times": {"this_property": ["Our DFT code, r²SCAN single point (12 atoms, 45 k-points): 9 s on 4 vCPUs (AMD EPYC).", "Our DFT code, r²SCAN DFPT Γ-point phonons, permittivity and Born charges with their ground state (12 atoms, 120 k-points, further k-points of its own for the field's response): 1.8 min on 16 vCPUs (AMD EPYC)."]}}